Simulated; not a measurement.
{"formula": "Sr4CrMoO8", "space_group": "C2/m", "property": "lattice thermal conductivity", "of": {"temperature_K": 300}, "method": {"name": "the phonons' Boltzmann equation with three-phonon, four-phonon and isotope scattering but none by spins, and wave-like tunnelling between branches, on forces from r²SCAN+U", "program": "The DFT code, phono3py 4.13 and FourPhonon 1.3, with our own scripts for the force constants", "known_error": "In our test of r²SCAN near 300 K on 44 crystals that are bonded in three dimensions, it lay typically 13% above single crystals' measured values and 50% above polycrystals', and one in ten was off by a factor of 2. None of those was a metal or a magnet, or held hydrogen."}, "notes": ["Cr and Mo are ordered here on sites with like surroundings, over which a real sample may mix them at random. The conductivity is the ordered model's. Scattering by disorder is left out, so the disordered alloy's may be several times lower, above all where it mixes unlike masses.", "The conductivity is a mean over directions, for the perfect lattice as it is at 0 K, whether or not that survives to this temperature.", "The force constants were fitted to the forces in 50 randomly displaced supercells, with Born charges found by perturbation theory with PBEsol+U, on the crystal as relaxed in that, with a U of 2.8 eV on Cr and 4.38 eV on Mo.", "The strongest bonds set the cubic forces' share, which says little of a loosely held atom.", "The carriers' medians are weighted by the heat that each mode carries, and that of the free path needn't be the product of the other two. These medians follow whichever modes still carry the heat, so more scattering can raise them.", "Branches are counted from the lowest at each wavevector.", "The phonons' mesh has 486 wavevectors, and a listed mode's share of the heat is that of all its equivalent wavevectors together. The modes nearest Γ also stand for the longer waves that the mesh misses, so their shares, and those of the lowest frequencies, depend on the mesh.", "Tunnelling between branches is in the conductivity, and is left out of the shares of the heat and of the medians.", "An element's sites are numbered in the order in which the structure lists them.", "The heat capacity and the diffusivity too are the vibrations' alone.", "Wavevectors q are in the reciprocal axes of the conventional cell. After ≡ comes the shortest equivalent one.", "The remaining notes are on the crystal's structure and ground state.", "The gap in r²SCAN+U may be too narrow, but a U on Mo or W can also open a gap in a crystal that is really a metal.", "r²SCAN+U can choose the wrong magnetic order, or give one to a crystal that really has none."], "caution": "Some of these results are doubtful; see the notes after them.", "structure": {"cell": {"a": 5.483, "b": 12.734, "c": 5.48, "beta": 91.37}, "sites": [["Sr", "4g", 0, 0.3512, 0], ["Sr", "4h", 0, 0.1462, 0.5], ["Cr", "2a", 0, 0, 0], ["Mo", "2d", 0, 0.5, 0.5], ["O", "4g", 0, 0.1596, 0], ["O", "4h", 0, 0.3394, 0.5], ["O", "4i", 0.247, 0, 0.7503], ["O", "4i", 0.255, 0, 0.2534]], "relaxed_in": "r²SCAN+U (U = 1 eV on Cr and 2.7 eV on Mo)", "starting_structure": "a guess, made by putting other elements into another crystal's structure, and relaxing or resizing it with learned potentials"}, "values": {"conductivity_W_per_m_K": 5.5, "conductivity_by_axis_W_per_m_K": {"a": 5.9, "b": 5.0, "c": 5.8}, "isotopically_pure_conductivity_W_per_m_K": 5.6, "conductivity_in_100_nm_grains_W_per_m_K": 3.9, "conductivity_by_axis_within_one_100_nm_grain_W_per_m_K": {"a": 4.2, "b": 3.3, "c": 4.1}, "frequency_below_which_heat_is_carried_in_100_nm_grains_cm-1": {"50%": 92, "90%": 379}, "percent_of_heat_by_the_lowest_three_branches_in_100_nm_grains": 53, "lattice_thermal_diffusivity_mm2_per_s": 2.2, "isochoric_heat_capacity_MJ_per_m3_K": 2.48, "heat_carriers": {"median_free_path_nm": 36, "median_speed_km_per_s": 3.5, "median_lifetime_ps": 8.8, "percent_of_heat_capacity_that_carries_half_the_heat": 0.62}, "frequency_below_which_heat_is_carried_cm-1": {"50%": 70, "90%": 338}, "percent_of_heat_by_frequency_cm-1": {"0 to 50": 31, "50 to 100": 36, "100 to 150": 9, "150 to 200": 8, "200 to 250": 4, "250 to 300": 2, "300 to 350": 2, "350 to 400": 3, "400 to 450": 2, "over 450": 4}, "percent_of_heat_by_branch": {"1": 19, "2": 26, "3": 22, "4": 1, "5": 1, "6": 1, "7 to 42": 30}, "modes_that_carry_the_most_heat": [{"branch": 3, "at": "q = (0, 0, 1/9)", "equivalent_wavevectors": 2, "frequency_cm-1": 45, "speed_km_per_s": 6.4, "lifetime_ps": 28, "percent_of_heat": 3.2}, {"branch": 3, "at": "q = (1/9, 1/3, 0)", "equivalent_wavevectors": 4, "frequency_cm-1": 70, "speed_km_per_s": 6.1, "lifetime_ps": 14, "percent_of_heat": 3.1}, {"branch": 2, "at": "q = (0, 1/3, 0)", "equivalent_wavevectors": 2, "frequency_cm-1": 32, "speed_km_per_s": 3.6, "lifetime_ps": 54, "percent_of_heat": 2.7}, {"branch": 3, "at": "q = (0, 1/3, 1/9)", "equivalent_wavevectors": 4, "frequency_cm-1": 70, "speed_km_per_s": 6.1, "lifetime_ps": 12, "percent_of_heat": 2.7}, {"branch": 1, "at": "q = (1/9, 0, 0)", "equivalent_wavevectors": 2, "frequency_cm-1": 25, "speed_km_per_s": 3.7, "lifetime_ps": 70, "percent_of_heat": 2.7}, {"branch": 2, "at": "q = (0, 1/3, 1/9)", "equivalent_wavevectors": 4, "frequency_cm-1": 43, "speed_km_per_s": 3.8, "lifetime_ps": 28, "percent_of_heat": 2.4}, {"branch": 3, "at": "q = (1/9, 0, 0)", "equivalent_wavevectors": 2, "frequency_cm-1": 44, "speed_km_per_s": 6.2, "lifetime_ps": 21, "percent_of_heat": 2.4}, {"branch": 2, "at": "q = (1/9, 0, 0)", "equivalent_wavevectors": 2, "frequency_cm-1": 27, "speed_km_per_s": 3.9, "lifetime_ps": 52, "percent_of_heat": 2.3}], "heat_capacity_weighted_anharmonic_linewidth_percent_of_frequency": 2.4, "cubic_forces_at_classical_thermal_displacements_percent_of_harmonic": 15, "four_phonon_percent_of_heat_carrying_phonons_scattering": 10, "tunnelling_percent_of_conductivity": 8}, "ground_state": {"method": "r²SCAN+U", "program": "dft", "energy_above_hull_meV_per_atom": 0, "magnetic_order": "antiferromagnetic"}, "notes_on_the_results": {"notes": ["Those differ slightly, which adds to the error of any difference between the runs, and can by itself fail a check.", "The forces are those of the antiferromagnetic state that was calculated, at 0 K. Its spins or orbitals then have less symmetry than the crystal, so the fit averages the force constants over their domains, and misses the harmonic forces by 3.1%. Heat that the spins carry is left out, and so is their scattering of phonons. That scattering would lower the lattice's part, above all where the spins are disordered. In our test at 300 K, MnF₂, MnO and MnTe, and NiO and Fe₂O₃ with a U, came out at 0.7 to 1.4 times their measured conductivities, but Cr₂O₃ at 3.4 times.", "The conductivity would be 12% higher without four-phonon scattering, and 1% lower in the relaxation-time approximation.", "Our own correction for the longest sound waves, which phono3py's mesh samples poorly, gives 15% of the conductivity.", "The grains' walls are taken to scatter every phonon. The conductivity in grains includes 0.45 W/(m K) of tunnelling, which was calculated again with the walls' scattering added to the modes' widths. The values by axis within one grain include tunnelling.", "Tunnelling isn't calculated again for the mean values without four-phonon scattering and with one isotope of each element, but is held at 0.45 W/(m K).", "By the fitted force constants, the lowest optical mode at Γ is 100 cm⁻¹, moving the atoms mostly along c, with 73% of its kinetic energy on Sr (71% on Sr2) and 27% on O (12% on O1); and the lowest mode of the waves that double the cell, at the zone-boundary point q = (1, 0, 0) ≡ (0, 1, 0), is 76 cm⁻¹, with 52% of its kinetic energy on Sr (28% on Sr2 and 24% on Sr1), 20% on Mo and 18% on O. A mode can be low because its atoms are heavy, so these shares needn't show which atom is held most loosely.", "A separate calculation of its harmonic spectrum, by frozen waves, found no imaginary mode at its own wavevectors."]}, "run_times": {"this_property": ["Drawing of randomly displaced supercells: 2 s on 4 vCPUs (AMD EPYC).", "r²SCAN+U single point, 53 runs (spin-polarised): from 43 s (84 atoms, 2×2×2 k-mesh) to 5.5 min (140 atoms, 12 k-points) on 16 vCPUs, summing to 2.0 h.", "r²SCAN+U single point (140 atoms, 2×2×2 k-mesh, spin-polarised): 80 min on 16 vCPUs (AMD EPYC).", "PBEsol+U single point, 3 runs (28 atoms, spin-polarised): from 9 s (36 k-points) to 26 s (120 k-points) on 16 vCPUs (AMD EPYC), summing to 45 s.", "PBEsol+U search for the lowest filling of the orbitals (28 atoms, 12 k-points, spin-polarised, light settings): 95 s on 4 vCPUs (AMD EPYC).", "PBEsol+U relaxation (28 atoms, 36 k-points, spin-polarised, 7 steps): 21 s on 16 vCPUs (AMD EPYC).", "PBEsol+U single point with band energies, 3 runs (28 atoms, 120 k-points, spin-polarised): from 29 s (bands at 15 k-points) to 60 s (bands at 126 k-points) on 16 vCPUs (AMD EPYC), summing to 2.3 min.", "PBEsol+U DFPT permittivity and Born charges with their ground state (28 atoms, 72 k-points, further k-points of its own for the field's response, spin-polarised): 1.9 min on 16 vCPUs (AMD EPYC).", "phono3py and FourPhonon, phonon Boltzmann transport with three-phonon scattering and randomly sampled four-phonon processes, after a fit of force constants to given forces (14 atoms, 486 three-phonon q-points): 5.5 min on 16 vCPUs (AMD EPYC).", "Together these used 56 vCPU-hours."]}}